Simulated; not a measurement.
{"material": "amorphous SiO₂/largely crystalline HfO₂ with an oxide layer of P, at 3.6×10¹⁴ cations/cm²", "family": "thinner and thicker dipole layers between amorphous silica and largely crystalline hafnia", "design": {"dopant": "P", "codopant": null, "share": 50, "cations": 4}, "added_cations_1e14_per_cm2": {"P": 3.63}, "method": "Learned potentials made this structure. NEP89 quenched the two films, and PET-MAD relaxed them, and then, with every mass set to 25 u, melted the middle of the stack at 5000 K, held it at 3200 K for 4.5 ps, cooled it to 1400 K in 9 ps and then to 100 K, and relaxed it. r²SCAN at 500 eV (PAW, Γ point, dipole correction) then relaxed it for up to 12 steps, towards 0.12 eV/Å. Atoms tagged 0 stayed where the potentials put them, and those tagged 2 moved as one body. The undoped stacks' and crystalline oxides' values were calculated beforehand in the DFT code, with the same PAW files. A threshold shift is the vacuum step of a blank, which is the same stack with a layer of HfO₂, less this stack's. In trials with P alone, at eight cations a cell, no chain of bonds joined the silica to the hafnia in 3 of 16 cells. The shift of such a cell is that of two separate faces with the oxide between them, and not of a bonded gate stack. The blank's layer has as many cations as this one. What HSE06 adds to the blank is taken from a blank with eight. No cell was tested for whether bonds still join the silica to the hafnia.", "check_against_measurements": "At this dose the method failed its check. With La, Al and Y, mean shifts from the blank were 0.165 V off, where predicting no shift gives 0.166, though the three came out in the measured order. From the stack with no layer, which wasn't the check's zero, they were 0.05 V off. The measured values were interpolated or scaled from other doses, and the other elements and quantities are unchecked at this one. No measured shift was compared for P.", "limits": "There is no silicon channel, gate metal or fixed charge, and the layer was put at the interface by hand. The potentials have no explicit long-range electrostatics. PET-MAD's energies favour large dipoles more than r²SCAN's do, so it probably exaggerates differences between layers. The slab's free faces can set its gap. The melt's height is fixed by an assumed volume for each oxide, which the added thickness mostly repeats.", "note": "This is one small glass. Its step scatters from glass to glass by 0.6 to 1.2 V, depending on the layer, so only the mean of many is a prediction. A state's shares are as the DFT code divides it among the atoms, and another division would give other shares.", "zero_of_the_shifts": "The blank only adds HfO₂ to HfO₂, which should shift nothing, yet its vacuum step lies 0.21 ± 0.05 V from that of the stack with no layer, for an unknown cause. So the zero of these shifts is unsure by about that much, and those from the blank were mostly more negative than the measured ones.", "threshold_shift_of_all_cells_V": {"mean": -0.43, "standard_error": 0.091, "cells": 123, "mean_from_the_stack_with_no_layer": -0.207}, "r2SCAN": {"vacuum_step_hafnia_less_silica_eV": -1.464, "slab_gap_eV": 4.27, "highest_filled_state_shares": {"O": 0.95, "Si": 0.0, "Hf": 0.04, "P": 0.01}, "lowest_empty_state_shares": {"O": 0.4, "Si": 0.0, "Hf": 0.6, "P": 0.0}, "threshold_shift_V": -0.374, "largest_force_left_eV_per_angstrom": 0.488, "dopants": {"P": {"effective_coordination_number": 3.9, "oxygen_bond_angstrom": 1.539, "share_of_its_oxygens_on_Si": 0.19, "share_of_its_oxygens_on_Hf": 0.75}}, "Si_O_Si_bridges": 46, "oxygens_on_one_Si": 4, "O_O_bonds": 0}, "structure_from_the_learned_potentials": {"cell_angstrom": [10.5, 10.5, 29.0], "elements": "O Si Si O O Si Si O O Si O O O O O O Si Si O O O O O Si O O O O O Si O O Si Si Si O O O O O Si O Si O O Si O Si O O O O O O Si Si Si O Si O Si O O O O O Si Si Si O O O O O O O Hf O O Hf Hf O Hf O Hf O O Hf O O O Hf O O Hf O Hf O O Hf O O O O Hf O O O Hf Hf O O O Hf O Hf O Hf O O O Hf O Hf O Hf O O O Hf O O Hf O O Hf O Hf O O O Hf O O P O O O P O P O O O O O O P", "tags": "01110110100100100000110011110000010110001101001101000110001101001101100012212112121121211212222111121122221221122221211121122112121112212211212211111111111111", "positions_angstrom": [[3.617, 1.126, 7.621], [0.705, 1.02, 11.578], [8.327, 0.964, 12.06], [8.172, 0.94, 10.45], [2.63, 7.328, 5.795], [6.915, 6.518, 12.013], [2.996, 2.456, 11.698], [6.095, 4.151, 6.032], [4.081, 4.139, 17.532], [1.507, 3.139, 6.418], [9.418, 0.23, 6.249], [1.793, 7.829, 12.535], [2.141, 4.634, 6.178], [0.182, 6.115, 6.241], [6.257, 3.112, 10.43], [10.441, 2.784, 6.085], [6.279, 2.517, 6.222], [1.749, 6.162, 6.571], [7.219, 9.412, 7.1], [8.988, 1.961, 8.172], [3.582, 1.883, 13.157], [9.893, 0.831, 12.495], [2.459, 2.173, 5.521], [8.832, 9.543, 7.201], [6.936, 4.936, 12.369], [3.956, 8.848, 11.015], [8.008, 6.835, 10.867], [1.805, 10.337, 11.793], [9.32, 8.074, 6.805], [2.61, 7.685, 8.89], [4.846, 8.746, 6.562], [6.202, 2.205, 7.821], [6.778, 5.261, 7.022], [8.226, 8.779, 13.382], [9.443, 6.507, 7.177], [0.262, 1.096, 10.023], [7.79, 2.455, 12.427], [1.699, 2.822, 8.012], [9.465, 6.393, 8.808], [7.808, 2.2, 5.77], [0.323, 7.122, 12.602], [5.488, 6.843, 11.358], [3.26, 8.761, 6.338], [10.492, 6.206, 11.298], [5.09, 1.649, 5.505], [9.194, 1.832, 6.547], [3.155, 1.783, 10.221], [2.352, 8.865, 11.414], [9.324, 9.931, 8.7], [8.704, 4.333, 10.567], [3.969, 6.852, 9.204], [2.619, 8.9, 7.816], [6.53, 4.688, 8.522], [1.69, 8.285, 10.061], [7.429, 3.696, 11.422], [3.077, 2.262, 8.648], [6.088, 8.315, 7.468], [6.265, 6.781, 6.977], [9.211, 5.894, 10.333], [1.394, 2.44, 11.919], [3.602, 1.123, 5.991], [3.743, 3.896, 12.084], [8.343, 5.433, 6.678], [1.749, 6.509, 8.178], [7.637, 10.116, 12.634], [9.658, 8.258, 12.776], [5.746, 3.326, 8.899], [9.32, 0.897, 9.333], [4.918, 7.764, 10.197], [5.972, 8.356, 9.1], [3.092, 10.142, 5.488], [4.138, 3.494, 8.749], [8.349, 9.23, 14.924], [0.309, 7.859, 21.489], [0.358, 9.61, 23.443], [9.616, 8.008, 17.621], [1.724, 9.609, 21.968], [1.625, 9.585, 19.703], [5.452, 1.74, 17.448], [6.972, 2.602, 21.987], [10.487, 7.893, 19.421], [5.561, 0.857, 21.498], [8.313, 6.175, 17.638], [6.526, 9.724, 19.76], [9.564, 4.353, 23.079], [7.571, 2.695, 15.836], [8.416, 9.606, 23.509], [0.044, 4.268, 19.349], [1.648, 4.171, 18.128], [8.084, 4.352, 21.7], [4.213, 2.649, 19.685], [6.972, 6.103, 21.987], [3.159, 9.607, 23.503], [8.418, 6.106, 23.509], [1.723, 2.608, 21.966], [3.412, 0.292, 18.393], [5.813, 7.774, 19.331], [0.136, 2.428, 15.751], [1.087, 1.3, 17.756], [6.976, 9.604, 21.982], [2.657, 1.933, 16.125], [9.4, 2.53, 19.213], [5.602, 2.602, 23.459], [5.557, 4.352, 21.5], [1.722, 6.109, 21.968], [2.838, 7.859, 21.684], [9.421, 6.148, 19.409], [8.087, 7.854, 21.695], [9.562, 7.855, 23.078], [5.494, 4.403, 19.286], [6.745, 6.012, 19.906], [5.558, 7.848, 21.5], [8.417, 2.602, 23.512], [9.565, 0.856, 23.077], [5.603, 6.101, 23.459], [10.399, 0.83, 19.41], [0.307, 4.358, 21.487], [5.591, 1.058, 19.36], [1.348, 6.055, 16.296], [9.309, 6.209, 15.8], [0.36, 2.608, 23.444], [2.861, 2.495, 18.235], [6.727, 2.624, 19.826], [4.306, 4.356, 23.081], [5.602, 9.605, 23.45], [2.644, 5.91, 17.926], [1.516, 6.269, 19.606], [2.841, 0.856, 21.682], [6.689, 4.633, 17.579], [4.306, 7.855, 23.081], [4.366, 6.209, 18.961], [6.853, 7.522, 17.689], [9.056, 2.524, 17.014], [2.837, 4.361, 21.685], [0.358, 6.106, 23.445], [9.74, 9.456, 16.233], [0.312, 0.862, 21.487], [4.307, 0.855, 23.079], [0.429, 8.095, 15.286], [1.429, 2.482, 19.887], [8.089, 0.855, 21.692], [5.769, 3.287, 16.293], [3.16, 2.608, 23.495], [3.16, 6.109, 23.5], [2.906, 9.376, 18.767], [7.182, 7.534, 13.244], [4.053, 8.816, 19.561], [5.191, 3.434, 14.339], [1.232, 1.424, 16.165], [9.222, 0.516, 17.467], [3.8, 3.427, 13.67], [9.461, 4.393, 17.621], [2.779, 4.12, 14.455], [0.379, 6.09, 13.894], [9.578, 9.584, 19.824], [0.9, 0.064, 15.584], [2.416, 8.324, 17.758], [0.245, 6.585, 15.377]]}, "structure_after_r2SCAN": {"cell_angstrom": [10.5, 10.5, 29.0], "elements": "O Si Si O O Si Si O O Si O O O O O O Si Si O O O O O Si O O O O O Si O O Si Si Si O O O O O Si O Si O O Si O Si O O O O O O Si Si Si O Si O Si O O O O O Si Si Si O O O O O O O Hf O O Hf Hf O Hf O Hf O O Hf O O O Hf O O Hf O Hf O O Hf O O O O Hf O O O Hf Hf O O O Hf O Hf O Hf O O O Hf O Hf O Hf O O O Hf O O Hf O O Hf O Hf O O O Hf O O P O O O P O P O O O O O O P", "tags": "01110110100100100000110011110000010110001101001101000110001101001101100012212112121121211212222111121122221221122221211121122112121112212211212211111111111111", "positions_angstrom": [[3.617, 1.126, 7.621], [0.731, 1.028, 11.577], [8.376, 0.937, 12.106], [8.228, 0.905, 10.493], [2.63, 7.328, 5.795], [6.936, 6.496, 12.0], [3.025, 2.43, 11.695], [6.095, 4.151, 6.032], [4.539, 3.567, 17.28], [1.507, 3.139, 6.418], [9.418, 0.23, 6.249], [1.848, 7.807, 12.51], [2.141, 4.634, 6.178], [0.182, 6.115, 6.241], [6.278, 3.086, 10.42], [10.441, 2.784, 6.085], [6.279, 2.517, 6.222], [1.749, 6.162, 6.571], [7.219, 9.412, 7.1], [8.988, 1.961, 8.172], [3.624, 1.778, 13.11], [9.946, 0.853, 12.524], [2.459, 2.173, 5.521], [8.832, 9.543, 7.201], [6.944, 4.912, 12.344], [3.975, 8.853, 11.007], [8.047, 6.815, 10.876], [1.828, 10.342, 11.785], [9.32, 8.074, 6.805], [2.61, 7.685, 8.89], [4.846, 8.746, 6.562], [6.202, 2.205, 7.821], [6.778, 5.261, 7.022], [8.298, 8.679, 13.429], [9.443, 6.507, 7.177], [0.283, 1.095, 10.022], [7.814, 2.432, 12.428], [1.699, 2.822, 8.012], [9.465, 6.393, 8.808], [7.808, 2.2, 5.77], [0.417, 7.03, 12.592], [5.516, 6.842, 11.342], [3.26, 8.761, 6.338], [10.546, 6.162, 11.264], [5.09, 1.649, 5.505], [9.194, 1.832, 6.547], [3.171, 1.77, 10.214], [2.373, 8.871, 11.407], [9.324, 9.931, 8.7], [8.725, 4.309, 10.562], [3.969, 6.852, 9.204], [2.619, 8.9, 7.816], [6.53, 4.688, 8.522], [1.699, 8.302, 10.056], [7.451, 3.664, 11.414], [3.077, 2.262, 8.648], [6.088, 8.315, 7.468], [6.265, 6.781, 6.977], [9.239, 5.869, 10.329], [1.427, 2.45, 11.917], [3.602, 1.123, 5.991], [3.829, 3.827, 12.117], [8.343, 5.433, 6.678], [1.749, 6.509, 8.178], [7.766, 10.057, 12.709], [9.723, 8.119, 12.841], [5.746, 3.326, 8.899], [9.335, 0.894, 9.337], [4.923, 7.762, 10.193], [5.972, 8.356, 9.1], [3.092, 10.142, 5.488], [4.138, 3.494, 8.749], [8.437, 9.019, 14.996], [0.932, 7.354, 21.248], [0.98, 9.105, 23.203], [9.88, 7.642, 17.564], [2.346, 9.103, 21.728], [2.238, 9.173, 19.62], [5.873, 1.178, 17.186], [7.595, 2.096, 21.746], [11.178, 7.496, 19.132], [6.184, 0.351, 21.258], [8.769, 5.831, 17.652], [6.972, 9.173, 19.489], [10.187, 3.847, 22.838], [7.964, 2.128, 15.58], [9.039, 9.101, 23.268], [0.596, 3.921, 19.153], [2.088, 3.59, 17.801], [8.706, 3.846, 21.46], [4.762, 2.122, 19.435], [7.595, 5.597, 21.746], [3.782, 9.101, 23.262], [9.041, 5.6, 23.268], [2.346, 2.102, 21.725], [3.941, -0.223, 18.144], [6.238, 7.229, 19.086], [0.345, 2.165, 16.072], [1.545, 0.55, 17.602], [7.598, 9.098, 21.742], [2.828, 1.511, 15.896], [9.966, 2.189, 19.22], [6.225, 2.096, 23.218], [6.18, 3.846, 21.26], [2.345, 5.603, 21.728], [3.461, 7.353, 21.444], [10.056, 5.799, 19.318], [8.71, 7.348, 21.454], [10.185, 7.349, 22.838], [5.989, 3.85, 19.054], [7.354, 5.499, 19.59], [6.181, 7.342, 21.259], [9.04, 2.096, 23.271], [10.187, 0.35, 22.837], [6.226, 5.595, 23.219], [10.852, 0.422, 19.264], [0.93, 3.852, 21.246], [6.116, 0.524, 19.093], [1.684, 5.772, 16.182], [9.655, 5.812, 15.75], [0.982, 2.102, 23.204], [3.33, 1.902, 18.004], [7.32, 2.047, 19.507], [4.928, 3.85, 22.84], [6.224, 9.099, 23.209], [3.153, 5.213, 17.58], [2.112, 5.663, 19.315], [3.464, 0.351, 21.442], [7.184, 3.878, 17.384], [4.928, 7.349, 22.84], [4.864, 5.572, 18.74], [7.17, 6.987, 17.41], [9.096, 2.216, 17.158], [3.459, 3.855, 21.444], [0.981, 5.6, 23.204], [9.904, 9.173, 16.214], [0.934, 0.356, 21.246], [4.93, 0.349, 22.838], [0.626, 7.826, 15.277], [2.037, 1.963, 19.646], [8.712, 0.349, 21.451], [6.182, 2.709, 16.005], [3.783, 2.102, 23.255], [3.783, 5.604, 23.259], [3.304, 8.922, 18.502], [7.202, 7.487, 13.248], [4.449, 8.14, 19.048], [5.486, 3.102, 14.123], [1.395, 1.049, 16.082], [9.461, 0.208, 17.523], [4.03, 3.262, 13.649], [9.794, 4.041, 17.602], [3.198, 4.005, 14.606], [0.639, 5.907, 13.794], [10.192, 9.103, 19.657], [0.864, -0.142, 15.299], [2.452, 8.048, 17.578], [0.537, 6.306, 15.311]]}, "run_times": ["melt and quench of 2 cells with the learned potential PET-MAD, 64 runs (158 atoms): 2,179 to 6,415 s each on 4 vCPUs (AMD EPYC, Intel Xeon).", "r²SCAN relaxation, 128 runs (158 atoms): 103 to 735 s each on 16 vCPUs (AMD EPYC, Intel Xeon).", "HSE06 single point, 4 runs (158 atoms): 361 to 470 s each on 16 vCPUs (AMD EPYC)."]}